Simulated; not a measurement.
{"formula": "BaSr2(PO4)2", "space_group": "R-3m", "property": "band gap under pressure", "method": {"name": "r²SCAN, from cells of slightly less and more volume with the shape and atoms relaxed, at 0 K", "program": "dft", "known_error": "In our tests of r²SCAN on nine mostly stiff crystals without moments, the gap's dE/d ln V was on average 1.0 eV from the measured one and its dE/dP 7 meV per GPa, though a soft crystal's error per GPa can be many times that."}, "notes": ["The remaining notes are on the crystal's structure and ground state.", "The gap in r²SCAN is typically 20 to 30% too narrow, by our tests."], "caution": "Some of these results are doubtful; see the notes after them.", "values": {"gap_slope_with_pressure_meV_per_GPa": null, "gap_slope_with_log_volume_eV": null, "least_direct_gap_slope_with_log_volume_eV": -3.36, "hydrostatic_bulk_modulus_GPa": 90.7}, "structure": {"cell": {"a": 5.448, "c": 20.258}, "sites": [["Ba", "3a", 0, 0, 0], ["Sr", "6c", 0, 0, 0.208], ["P", "6c", 0, 0, 0.4101], ["O", "6c", 0, 0, 0.3341], ["O", "18h", 0.1541, 0.8459, 0.5636]], "relaxed_in": "r²SCAN", "starting_structure": "a calculated one from the Materials Project"}, "ground_state": {"method": "r²SCAN", "program": "dft", "energy_above_hull_meV_per_atom": 13, "band_gap_eV": 6.39, "magnetic_order": "none"}, "notes_on_the_results": {"notes": ["With 2% less and more volume (steps of 0.02 in ln V), and the shape and atoms relaxed, the pressure changes by +1.92 and −1.71 GPa, which is a bulk modulus of 90.7 GPa. Each 1% of volume changes a by 0.35% and c by 0.30%.", "The r²SCAN gap changes by +91 meV when squeezed and by −145 meV when stretched. Those make no single slope, as the bottom of the conduction bands moves to another k-point when squeezed. The squeezed side alone gives a dE/d ln V of −4.53 eV and the stretched side −7.27, and neither counts as a result.", "The least direct gap changes by +67 meV when squeezed and by −68 meV when stretched, so its dE/d ln V is −3.36 eV and its dE/dP is 37.0 meV per GPa."]}, "run_times": {"this_property": ["r²SCAN relaxation in a fixed cell, 5 runs (13 atoms, 245 k-points): from 8 s (3 steps) to 13 s (5 steps) on 16 vCPUs, summing to 51 s.", "r²SCAN single point with band energies, 3 runs (13 atoms, 108 k-points, bands at 22 k-points): 9 to 10 s each on 4 vCPUs (AMD EPYC), summing to 29 s.", "Together these used 16 vCPU-minutes."]}}